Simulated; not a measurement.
{"series": "recombinative desorption, as the reaction changes (crystal: Si; face: (001)-2×1; cover of the other sites: none; site: neighbouring atoms of two dimers in one row; a guest atom: with one Sn atom in the nearest like top site that isn't bonded to the site)", "what_changes": "the reaction", "about": "These values are gathered from the members' own records, and the series may have further members that aren't given here. A pair of members is compared in the methods that have both. The methods disagree on it if two put it in opposite orders, each by more than any stated margin, and it's otherwise too close to tell if one is within that margin. Signs are counted likewise. A percentage is null where the mean size is within the margin. Agreement between methods doesn't show that they're right.", "quantities": [{"quantity": "the barrier from the lowest earlier minimum on the surface to the saddle, in eV", "methods_and_checks": ["Plane-wave PAW DFT on slabs in the DFT code, with no zero-point terms. A learned potential proposed the structures, r²SCAN+rVV10 converged them, and any other method is a single point on those. This sort of step missed our check against measurements. Against 6 measured barriers to the desorption of H₂ from Si, Ge and diamond, and of HCl and HBr from Ge, with zero-point terms added and the lowest of our mechanisms for each, r²SCAN+rVV10 was off by 0.33 eV on average (15% of their mean size), and too high in 4. On the same structures the error was 0.34 eV (15%) in HSE06-D3(BJ), 0.43 eV (19%) in rev-vdW-DF2, 0.49 eV (21%) in RPBE. Of 8 differences over 0.3 eV between those cases, r²SCAN+rVV10 had the right sign in 8, and was off by 0.63 eV (39%) on average. Most of the references rest on desorption peaks with an assumed prefactor, and are uncertain by about 15%. The largest misses, on diamond, are each for one mechanism. RPBE has no dispersion term, so can put a state that dispersion binds, as it does a large adsorbed molecule, far too high. The methods' agreement is therefore also counted without it."], "members": [{"member": "Cl* + H* → HCl(g), at neighbouring atoms of two dimers in one row (Si–Cl and Si–H)", "note": "Its own record lists a doubt. Its saddle is very loose, or another motion's.", "r²SCAN+rVV10": 2.45, "HSE06-D3(BJ)": 2.3, "rev-vdW-DF2": 2.04, "RPBE": 2.02}, {"member": "H* + H* → H₂(g), at neighbouring atoms of two dimers in one row (Si–H and Si–H)", "note": "Its own record lists a doubt. In one of its states a bare dimer is flat, and the methods disagree on what that costs.", "r²SCAN+rVV10": 2.25, "HSE06-D3(BJ)": 2.22, "rev-vdW-DF2": 1.99, "RPBE": 2.03}], "agreement": {"margin": 0.03, "all methods but RPBE": {"on_each_member's_sign": {"agree": 2, "disagree": 0}, "on_each_pair's_order": {"agree": 1, "disagree": 0}}, "all methods": {"on_each_member's_sign": {"agree": 2, "disagree": 0}, "on_each_pair's_order": {"agree": 0, "disagree": 0, "too_close_to_tell": 1}}, "HSE06-D3(BJ) against r²SCAN+rVV10": {"on_each_member's_sign": {"agree": 2, "disagree": 0}, "on_each_pair's_order": {"agree": 1, "disagree": 0}, "mean_difference": -0.09, "mean_absolute_difference_as_percent_of_the_mean_size": 3.8, "mean_absolute_difference_in_changes_between_members_as_percent_of_their_mean_size": 60.0}, "rev-vdW-DF2 against r²SCAN+rVV10": {"on_each_member's_sign": {"agree": 2, "disagree": 0}, "on_each_pair's_order": {"agree": 1, "disagree": 0}, "mean_difference": -0.335, "mean_absolute_difference_as_percent_of_the_mean_size": 14.3, "mean_absolute_difference_in_changes_between_members_as_percent_of_their_mean_size": 75.0}, "RPBE against r²SCAN+rVV10": {"on_each_member's_sign": {"agree": 2, "disagree": 0}, "on_each_pair's_order": {"agree": 0, "disagree": 0, "too_close_to_tell": 1}, "mean_difference": -0.325, "mean_absolute_difference_as_percent_of_the_mean_size": 13.8, "mean_absolute_difference_in_changes_between_members_as_percent_of_their_mean_size": 105.0}}}, {"quantity": "the largest rise on the whole way from the reactants to the products, any desorption included, in eV", "methods_and_checks": ["Plane-wave PAW DFT on slabs in the DFT code, with no zero-point terms. A learned potential proposed the structures, r²SCAN+rVV10 converged them, and any other method is a single point on those. This sort of step missed our check against measurements. Against 6 measured barriers to the desorption of H₂ from Si, Ge and diamond, and of HCl and HBr from Ge, with zero-point terms added and the lowest of our mechanisms for each, r²SCAN+rVV10 was off by 0.33 eV on average (15% of their mean size), and too high in 4. On the same structures the error was 0.34 eV (15%) in HSE06-D3(BJ), 0.43 eV (19%) in rev-vdW-DF2, 0.49 eV (21%) in RPBE. Of 8 differences over 0.3 eV between those cases, r²SCAN+rVV10 had the right sign in 8, and was off by 0.63 eV (39%) on average. Most of the references rest on desorption peaks with an assumed prefactor, and are uncertain by about 15%. The largest misses, on diamond, are each for one mechanism. RPBE has no dispersion term, so can put a state that dispersion binds, as it does a large adsorbed molecule, far too high. The methods' agreement is therefore also counted without it."], "members": [{"member": "Cl* + H* → HCl(g), at neighbouring atoms of two dimers in one row (Si–Cl and Si–H)", "note": "Its own record lists a doubt.", "r²SCAN+rVV10": 2.76, "HSE06-D3(BJ)": 2.64, "rev-vdW-DF2": 2.32, "RPBE": 2.02}, {"member": "H* + H* → H₂(g), at neighbouring atoms of two dimers in one row (Si–H and Si–H)", "note": "Its own record lists a doubt. In one of its states a bare dimer is flat, and the methods disagree on what that costs.", "r²SCAN+rVV10": 2.25, "HSE06-D3(BJ)": 2.22, "rev-vdW-DF2": 1.99, "RPBE": 2.03}], "agreement": {"margin": 0.03, "all methods but RPBE": {"on_each_member's_sign": {"agree": 2, "disagree": 0}, "on_each_pair's_order": {"agree": 1, "disagree": 0}}, "all methods": {"on_each_member's_sign": {"agree": 2, "disagree": 0}, "on_each_pair's_order": {"agree": 0, "disagree": 0, "too_close_to_tell": 1}}, "HSE06-D3(BJ) against r²SCAN+rVV10": {"on_each_member's_sign": {"agree": 2, "disagree": 0}, "on_each_pair's_order": {"agree": 1, "disagree": 0}, "mean_difference": -0.075, "mean_absolute_difference_as_percent_of_the_mean_size": 3.0, "mean_absolute_difference_in_changes_between_members_as_percent_of_their_mean_size": 17.6}, "rev-vdW-DF2 against r²SCAN+rVV10": {"on_each_member's_sign": {"agree": 2, "disagree": 0}, "on_each_pair's_order": {"agree": 1, "disagree": 0}, "mean_difference": -0.35, "mean_absolute_difference_as_percent_of_the_mean_size": 14.0, "mean_absolute_difference_in_changes_between_members_as_percent_of_their_mean_size": 35.3}, "RPBE against r²SCAN+rVV10": {"on_each_member's_sign": {"agree": 2, "disagree": 0}, "on_each_pair's_order": {"agree": 0, "disagree": 0, "too_close_to_tell": 1}, "mean_difference": -0.48, "mean_absolute_difference_as_percent_of_the_mean_size": 19.2, "mean_absolute_difference_in_changes_between_members_as_percent_of_their_mean_size": 102.0}}}, {"quantity": "the reaction energy, in eV", "methods_and_checks": ["Plane-wave PAW DFT on slabs in the DFT code, with no zero-point terms. A learned potential proposed the structures, r²SCAN+rVV10 converged them, and any other method is a single point on those. This sort of step missed our check against measurements. Against 6 measured barriers to the desorption of H₂ from Si, Ge and diamond, and of HCl and HBr from Ge, with zero-point terms added and the lowest of our mechanisms for each, r²SCAN+rVV10 was off by 0.33 eV on average (15% of their mean size), and too high in 4. On the same structures the error was 0.34 eV (15%) in HSE06-D3(BJ), 0.43 eV (19%) in rev-vdW-DF2, 0.49 eV (21%) in RPBE. Of 8 differences over 0.3 eV between those cases, r²SCAN+rVV10 had the right sign in 8, and was off by 0.63 eV (39%) on average. Most of the references rest on desorption peaks with an assumed prefactor, and are uncertain by about 15%. The largest misses, on diamond, are each for one mechanism. RPBE has no dispersion term, so can put a state that dispersion binds, as it does a large adsorbed molecule, far too high. The methods' agreement is therefore also counted without it."], "members": [{"member": "Cl* + H* → HCl(g), at neighbouring atoms of two dimers in one row (Si–Cl and Si–H)", "note": "Its own record lists a doubt.", "r²SCAN+rVV10": 2.76, "HSE06-D3(BJ)": 2.64, "rev-vdW-DF2": 2.32, "RPBE": 1.98}, {"member": "H* + H* → H₂(g), at neighbouring atoms of two dimers in one row (Si–H and Si–H)", "note": "Its own record lists a doubt. In one of its states a bare dimer is flat, and the methods disagree on what that costs.", "r²SCAN+rVV10": 1.9, "HSE06-D3(BJ)": 1.81, "rev-vdW-DF2": 1.45, "RPBE": 1.31}], "agreement": {"margin": 0.03, "all methods but RPBE": {"on_each_member's_sign": {"agree": 2, "disagree": 0}, "on_each_pair's_order": {"agree": 1, "disagree": 0}}, "all methods": {"on_each_member's_sign": {"agree": 2, "disagree": 0}, "on_each_pair's_order": {"agree": 1, "disagree": 0}}, "HSE06-D3(BJ) against r²SCAN+rVV10": {"on_each_member's_sign": {"agree": 2, "disagree": 0}, "on_each_pair's_order": {"agree": 1, "disagree": 0}, "mean_difference": -0.105, "mean_absolute_difference_as_percent_of_the_mean_size": 4.5, "mean_absolute_difference_in_changes_between_members_as_percent_of_their_mean_size": 3.5}, "rev-vdW-DF2 against r²SCAN+rVV10": {"on_each_member's_sign": {"agree": 2, "disagree": 0}, "on_each_pair's_order": {"agree": 1, "disagree": 0}, "mean_difference": -0.445, "mean_absolute_difference_as_percent_of_the_mean_size": 19.1, "mean_absolute_difference_in_changes_between_members_as_percent_of_their_mean_size": 1.2}, "RPBE against r²SCAN+rVV10": {"on_each_member's_sign": {"agree": 2, "disagree": 0}, "on_each_pair's_order": {"agree": 1, "disagree": 0}, "mean_difference": -0.685, "mean_absolute_difference_as_percent_of_the_mean_size": 29.4, "mean_absolute_difference_in_changes_between_members_as_percent_of_their_mean_size": 22.1}}}]}